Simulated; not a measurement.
{"material": "amorphous Al₁O₀.₃₃N₀.₇₈ on InGaP₂", "family": "amorphous insulators on silicon, germanium and other cubic channels", "design": {"channel": "InGaP2", "host": "Al", "guest": "Al", "share": 0.2, "nitrogen": 0.7}, "what": "band alignment of amorphous Al₁O₀.₃₃N₀.₇₈ and InGaP₂(001), as the mean of 10 stacks", "method": "A stack is periodic, with two abrupt interfaces on InGaP₂(001), and has no native oxide, interlayer or hydrogen. No fixed charge is added. Both of the channel's faces end in Ga and In. The insulator has just enough extra anions to take the electrons of the faces' cut bonds. The channel is an unstrained, ordered cell of eight atoms, and not a random alloy. The insulator was melted and quenched between the faces by the learned potential PET-MAD, with every mass set to 25 u, under restraints that keep the channel whole, its back bonds free of anions, the anions apart and the film unpolarised. Then r²SCAN relaxed it for up to about eight steps at one k-point, with the channel's inner planes held, and lined up the two sides by the potentials at their atoms. The insulator's edges are medians over 6 cells of the glass alone, which PET-MAD quenched and r²SCAN relaxed. They are from PBE0 with 1/ε∞ of exact exchange, in one snapshot of PET-MAD's zero-point and 300 K vibrations. The channel's edges are HSE06's at r²SCAN's lattice, with the valence edge raised as spin–orbit coupling raises r²SCAN's. The code is our DFT code, but for the channel's lattice and spin–orbit shift and the glass's ε∞, which are VASP's. VASP is version 6.6.1, in our patched build r9 for the channel, and our patched build r10 for the permittivity. Stacks and cells of the glass are tested by their structures, with limits of our own, and those that fail are left out of the means. A stack fails if no chain of bonds leads through its insulator, if it holds a molecule of N₂, or if it partly crystallised. A cell of the glass fails for either of the last two reasons, and also counts as partly crystallised if neighbouring cations' bond-order vectors q₆ overlap by over 0.5 on average. One with a bond between two anions is also run in r²SCAN on 2×2×2 k-points, and fails unless it has a gap of at least 0.5 eV there. Any that fail several tests are counted under only one. The method's own check against measurements was made without these tests. PET-MAD gives forces in two ways, as the gradient of its energy and by a quicker direct prediction, which needn't agree with it. The glass alone was quenched with the gradient. The stacks, and the glasses in the method's own check against measurements, were quenched with the direct forces. On average, the middles of the stacks' films are 92% as dense as the glass. The optical permittivity is from r²SCAN in VASP.", "check_against_measurements": {"summary": "This method failed its check, against internal photoemission from one group on 12 channels and photoemission from seven groups on silicon. Between channels, a change in the insulator's conduction edge over the channel's valence edge was 0.68 eV off (root mean square), where 0.5 was allowed and predicting no change gives 0.70. A change of insulator was 0.69 eV off for electrons, against 0.64, and 0.87 for holes, against 0.92. Without silica, both were about twice as far off as predicting no change. Against internal photoemission, the conduction edges of insulators other than silica lay 0.5 eV too low on silicon, on average, and 0.5 eV too high on germanium. Barriers for holes were 0.7 eV too high on average, and Al₂O₃'s and HfO₂'s on silicon 0.9 to 2.3 eV too high. Nine of the alloy channels weren't compared, SiGe among them. The channel's gap, which the barrier for electrons subtracts, is unchecked, as are the density, the permittivity and the bonds.", "properties": {}}, "caveats": ["The potential feels no long-range field, and it sets where the ions near the interface end up, and so the interface's dipole. Melting eight pairs again in r²SCAN moved their mean barriers by up to 0.7 eV, and the standard errors leave that out.", "A stack has a gap if r²SCAN gives it over 0.3 eV at its one k-point. The others are averaged in, and the mean is unsound if they are the majority.", "By our own rule, a cell is partly crystallised if its cations' strongest Bragg peak is over half a perfect crystal's. Glassy ones have 0.15 to 0.4 of it, and some lie between.", "The hybrid's gaps of these glasses can miss those of real films by about 2 eV either way. Silica's is 9.9 eV against a measured 8.9 (Afanas'ev and Stesmans, 2000)."], "percent_of_stacks_with_a_gap": 90.0, "channel_gap_ev": 1.741, "values": {"electron_barrier_ev": 1.238, "hole_barrier_ev": 1.267, "insulator_gap_ev": 4.246, "density_g_cm3": 3.034, "optical_permittivity": 3.93}, "standard_errors_of_sampling": {"electron_barrier_ev": 0.146, "hole_barrier_ev": 0.135, "insulator_gap_ev": 0.084, "density_g_cm3": 0.021, "optical_permittivity": 0.024}, "standard_deviation_between_stacks_ev": 0.418, "with_the_glass_edges_from": {"r2scan": {"electron_barrier_ev": 0.922, "hole_barrier_ev": 0.148}, "hse06": {"electron_barrier_ev": 1.019, "hole_barrier_ev": 0.824}, "dielectric_dependent_pbe0_at_rest": {"electron_barrier_ev": 1.37, "hole_barrier_ev": 1.24}}, "tests_of_the_structures": {"stacks": {"calculated": 10, "passed": 10}, "cells_of_the_glass": {"calculated": 6, "passed": 6}}, "definitions": "The barrier for holes is the channel's valence edge less the insulator's, and that for electrons is the insulator's conduction edge less the channel's. By our own rule, the glass's valence edge passes over one filled level for every 20 anions, which in oxides usually puts it 0.2 to 0.7 eV under the highest, and with nitrogen can put it further. Its conduction edge passes over up to as many empty levels that are spread over fewer than ten atoms.", "run_times": ["r²SCAN and HSE06 on the channel's crystal in our DFT code (8 atoms): 85 s on 16 vCPUs (Intel Xeon).", "melt and quench of the insulator on the channel with PET-MAD, 10 runs (274 atoms): 1,048 to 1,700 s each on 16 vCPUs (AMD EPYC, Intel Xeon).", "r²SCAN relaxation of the stack in our DFT code, 10 runs (274 atoms): 141 to 676 s each on 16 vCPUs (AMD EPYC, Intel Xeon).", "melt, quench and vibrations of the glass with PET-MAD, on its energy's gradient, 6 runs (135 atoms): 4,483 to 4,625 s each on 4 vCPUs (AMD EPYC).", "r²SCAN relaxation of the glass in our DFT code, 6 runs (135 atoms): 66 to 176 s each on 16 vCPUs (AMD EPYC).", "levels of the glass in our DFT code, once with HSE06 and twice with dielectric-dependent PBE0, 6 runs (135 atoms): 134 to 224 s each on 16 vCPUs (AMD EPYC, Intel Xeon)."]}